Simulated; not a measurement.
{"formula": "Rb2Ag2F5", "space_group": "P4/mmm", "property": "magnetic ground state among collinear orders", "method": {"name": "r²SCAN", "program": "dft", "known_error": "On oxides and halides that come out as metals without a U in our tests, it told rightly whether a magnet has a net moment or is an antiferromagnet in 25 of 44, and gave moments to 32 of 38 that have no magnetic order. Its competing phases and elements may have used any of our builds. Put on one zero, their energies agreed within 0.13 meV per atom in nine of ten, but about one magnetic run in fifty ended in another state."}, "notes": ["The moments are spins alone, and a site's is that within a sphere whose radius is about 0.4 of its atom's shortest bond.", "Without a U, r²SCAN can turn an insulating oxide or halide with moments into a metal.", "r²SCAN can give a metal moments that are too large, or that the real one lacks, and can choose the wrong order."], "caution": "Some of these results are doubtful; see the notes after them.", "structure": {"cell": {"a": 4.372, "c": 8.467}, "sites": [["Rb", "1a", 0, 0, 0], ["Rb", "1b", 0, 0, 0.5], ["Ag", "2h", 0.5, 0.5, 0.2739], ["F", "1c", 0.5, 0.5, 0], ["F", "4i", 0, 0.5, 0.2875]], "relaxed_in": "r²SCAN", "starting_structure": "a calculated one from the Alexandria database"}, "values": {"magnetic_order": "ferromagnetic", "kind_of_order_is_decided_in_this_method": false, "net_moment_μB_per_formula_unit": 0.26, "magnetisation_T": 0.019, "site_moments_μB": {"Ag": 0.08}, "spin_polarisation_at_fermi_level_percent": -15, "list_of_orders": [{"order": "parallel spins", "energy_meV_per_magnetic_atom": 0}, {"order": "no moments", "energy_meV_per_magnetic_atom": 4.3}]}, "ground_state": {"method": "r²SCAN", "program": "dft", "energy_above_hull_meV_per_atom": 17}, "notes_on_the_results": {"notes": ["By their coarse meshes of k-points, the list's energies can be several meV off.", "The polarisation is averaged over about 0.1 eV, and is negative since it favours the minority spin.", "The magnetic order is undecided, since the lowest states are too close to rank with confidence. The values are for one of them. The pairs that F bridges at over 140° are Ag–F–Ag at 4.37 Å (174°) and 4.64 Å (180°).", "No state is clearly lower than this one, of those found from seven collinear starts. The list's distances and energies, per Ag, are from rougher runs with fewer k-points, on the structure relaxed from parallel spins. With the full k-points, and relaxed only where that promised a gain, the best other state lies 1.8 meV per Ag higher. One rougher run, whose opposed spins are slight within the atomic spheres, ended 1.4 meV per Ag above parallel spins, and isn't counted among the other states."]}}